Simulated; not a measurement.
{"formula": "Hg2CdS3", "space_group": "Cmc2_1", "property": "piezoelectric response", "method": {"name": "r²SCAN+rVV10, from the Berry phases and stresses of strained cells, the Born charges and the vibrations at Γ, at 0 K, with the response to a field in r²SCAN", "program": "dft", "known_error": "In our tests of r²SCAN on three crystals like wurtzite, d₃₃ was 2 to 20% from the measured one, and a soft crystal's coefficients, or those whose electrons' and atoms' parts largely cancel, can be much further off."}, "notes": ["The coefficients are the independent ones of one domain, in Voigt's notation, with x along a and y in the plane of a and b. e is for a held strain, and d for a free crystal.", "The values leave out spin–orbit coupling."], "caution": "The crystal's structure or ground state is in some doubt; see the notes after the results.", "structure": {"cell": {"a": 12.475, "b": 7.204, "c": 6.789}, "sites": [["Hg", "8b", 0.1667, 0.1674, 0], ["Cd", "4a", 0, 0.3338, 0.4987], ["S", "4a", 0, 0.3359, 0.1254], ["S", "8b", 0.1655, 0.1673, 0.6227]], "relaxed_in": "r²SCAN+rVV10", "starting_structure": "a calculated one from the Alexandria database"}, "values": {"largest_longitudinal_e_C_per_m2": 0.67, "largest_longitudinal_d_pC_per_N": 16.4, "largest_shear_d_pC_per_N": 27.0, "size_of_hydrostatic_d_pC_per_N": 1.3, "largest_longitudinal_g_mV_m_per_N": 101, "largest_thickness_coupling_k2_percent": 3.3, "largest_shear_thickness_coupling_k2_percent": 8.4, "largest_clamped_film_e31f_C_per_m2": 0.78, "largest_harvesting_figure_GPa": 4.1, "e_C_per_m2": {"e15": 0.32, "e24": 0.31, "e31": 0.42, "e32": 0.43, "e33": -0.67}, "d_pC_per_N": {"d15": 27.0, "d24": 26.3, "d31": 8.6, "d32": 9.1, "d33": -16.4}, "elastic_constants_GPa": {"C11": 81.6, "C12": 55.3, "C13": 48.0, "C22": 81.6, "C23": 48.3, "C33": 93.2, "C44": 11.9, "C55": 11.8, "C66": 13.1}}, "ground_state": {"method": "r²SCAN+rVV10", "program": "dft", "energy_above_hull_meV_per_atom": 32, "magnetic_order": "none"}, "notes_on_the_results": {"notes": ["The longitudinal e is largest in size along c, at −0.67 C/m². Of that, +0.90 comes from the electrons with the atoms held, and −1.57 from the atoms' shifts, to which the vibration at 189 cm⁻¹ (83% S, by kinetic energy) gives −1.41.", "A plate's most nearly longitudinal thickness vibration has a coupling k² of up to 3.3%, with the plate's normal along c. Along it, the static permittivity with the cell held is 16.3, and the stiffness against stretching is 93 GPa. A shear thickness vibration's k² is up to 8.4%, with the normal along (x, y, z) = (0.00, 0.52, 0.85). Its motion is along (x, y, z) = (0.00, 0.90, −0.44), with an e of 0.47 C/m² in size and a stiffness at zero field of 17.5 GPa. The static permittivity along that normal is 15.8.", "In a film that its substrate holds in the plane, the transverse coefficient e₃₁,f, which is the charge on its faces for a stretch in the plane, is up to 0.78 C/m² in size, with the film's normal along c. With that normal, e₃₁,f is +0.78 C/m² for a stretch along (x, y, z) = (0.00, 1.00, 0.00), against +0.77 for one across that. Of the +0.78, −0.90 comes from the electrons with the atoms held, and +1.68 from the atoms' shifts, to which the vibration at 189 cm⁻¹ (83% S, by kinetic energy) gives +1.53. The harvesting figure e₃₁,f²/ε is up to 4.1 GPa, with the normal along c, where the film's relative permittivity is 16.8.", "In size, the largest longitudinal d is 16.4 pC/N, along c. The largest voltage coefficient g of a plate with electrodes on its faces, which is d over the free crystal's permittivity, both along its normal, is 101 mV m/N, along c. The largest shear coefficient of any cut is 27.0 pC/N in size, with the field along a, and the shear in a plane that contains the field. The hydrostatic coefficient, which is the polarisation that an equal pressure on all sides gives, is 1.3 pC/N in size. For a field along the polar axis, in whichever sense gives the larger result, the least of the three principal strain coefficients is −9.1 pC/N.", "The remaining notes are on the crystal's structure and ground state.", "In r²SCAN+rVV10, a gap as narrow as this crystal's is often half the real one, or less."]}, "run_times": {"this_property": ["r²SCAN+rVV10 finite-difference Γ-point phonons with their ground state (12 atoms, 120 k-points): 3.4 min on 16 vCPUs (AMD EPYC).", "r²SCAN DFPT permittivity and Born charges with their ground state (12 atoms, 120 k-points, further k-points of its own for the field's response): 2.3 min on 16 vCPUs (AMD EPYC).", "r²SCAN+rVV10 single point with Berry-phase polarisation, 7 runs (12 atoms, 7×7×7 k-mesh): 70 s to 1.8 min each on 16 vCPUs (AMD EPYC), summing to 11 min.", "Together these used 4.4 vCPU-hours."]}}